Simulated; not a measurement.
{"formula": "Sr2VWO6", "space_group": "C2/m", "property": "relaxed structure and formation energy", "method": {"name": "r²SCAN+U (U = 1 eV on V and 3 eV on W)", "program": "dft", "known_error": "On oxides and halides with a U in our tests, it missed measured formation enthalpies by 0.03 eV per atom and volumes by 1% on average. Its competing phases and elements may have used any of our builds. Put on one zero, their energies agreed within 0.13 meV per atom in nine of ten, but about one magnetic run in fifty ended in another state."}, "notes": ["A learned potential took the relaxation's first steps, and DFT finished it. No distortion of lower symmetry was looked for, except any that an order of spins or orbitals brings, so the crystal may be unstable against one.", "The values with spin–orbit coupling rest on a further run, with no atom moved and the spins started along c. All the others leave it out.", "The hull is built from a list of measured and predicted phases of these elements, in the same method. Most of those were relaxed by a learned potential and then loosely by DFT, which in a few left the potential's cell as it was.", "The energies of the metals with a U, and of O₂, F₂ and Cl₂, each have a shift that is fitted to measured formation enthalpies.", "A label such as O1 counts that element's sites, in the structure's order.", "The crystal's structure is within 0.1 Å of space group I4/m.", "The formation energy is relative to fcc Sr (ferromagnetic in r²SCAN, unlike the real metal; the moments lower that metal by about 8 meV per Sr atom), V's fitted energy, W's fitted energy and O₂'s fitted energy.", "Its gap is called direct or indirect in the zone of the magnetic cell, which is twice as large as the crystal's primitive cell and folds its bands.", "The formation energy isn't corrected for spin–orbit coupling.", "The gap in r²SCAN+U may be too narrow, but a U on Mo or W can also open a gap in a crystal that is really a metal.", "The magnetic orders were compared without spin–orbit coupling, which is strong on W, and can change which is lowest.", "r²SCAN+U can choose the wrong magnetic order, or give one to a crystal that really has none.", "With a U, an order of the d orbitals can distort a crystal far more than it really does."], "caution": "Some of these results are doubtful; see the notes after them.", "structure": {"cell": {"a": 7.858, "b": 7.977, "c": 5.552, "beta": 134.95}, "sites": [["Sr", "4g", 0, 0.2488, 0], ["V", "2c", 0, 0, 0.5], ["W", "2d", 0, 0.5, 0.5], ["O", "4h", 0, 0.2497, 0.5], ["O", "4i", 0.2186, 0, 0.998], ["O", "4i", 0.2885, 0, 0.5591]], "relaxed_in": "r²SCAN+U (U = 1 eV on V and 3 eV on W)", "before_relaxation": {"source": "a calculated one from the Alexandria database", "space_group": "P2_1/c", "cell": {"a": 5.693, "b": 5.682, "c": 9.801, "beta": 125.14}, "sites": [["Sr", "4e", 0.2437, 0.0152, 0.7494], ["V", "2a", 0, 0, 0], ["W", "2d", 0.5, 0, 0.5], ["O", "4e", 0.1993, 0.2299, 0.4715], ["O", "4e", 0.2401, 0.7287, 0.4711], ["O", "4e", 0.3124, 0.0058, 0.2595]]}}, "values": {"formation_energy_eV_per_atom": -2.855, "energy_above_hull_meV_per_atom": 0, "band_gap_eV": 0.9, "gap_is_direct": false, "least_direct_gap_eV": 0.93, "density_g_per_cm3": 6.82, "volume_Å3_per_atom": 12.32, "magnetic_order": "antiferromagnetic", "kind_of_order_is_decided_in_this_method": true, "net_moment_μB_per_formula_unit": 0.0, "band_gap_with_spin_orbit_eV": 0.91, "dimensions_of_bonding": 3, "is_polar": false, "nearest_neighbours_Å": {"W–O": 1.91, "V–O": 1.97, "Sr–O": 2.63}, "neighbours": {"Sr": "12 O at 2.63 to 2.98 Å [SrO₁₂ cuboctahedron]", "V": "6 O (2 at 1.97, 2 at 1.99 and 2 at 2.05 Å) [VO₆ octahedron]", "W": "6 O (2 at 1.91, 2 at 1.99 and 2 at 2.00 Å) [WO₆ octahedron]", "O1": "1 V at 1.99 Å, 1 W at 2.00 Å (V–O–W 180°) and 4 Sr at 2.78 Å", "O2": "1 V at 1.97 Å, 1 W at 1.99 Å (V–O–W 166°) and 4 Sr (2 at 2.63 and 2 at 2.98 Å)", "O3": "1 W at 1.91 Å, 1 V at 2.05 Å (W–O–V 166°) and 4 Sr (2 at 2.65 and 2 at 2.96 Å)"}, "shortest_distances_of_other_pairs_Å": {"Sr–V": 3.41, "Sr–W": 3.42, "V–W": 3.93, "Sr–Sr": 3.93}, "lowest_mixture_of_other_formulas": [{"formula": "Sr3V2O8", "space_group": "R-3m", "share_of_atoms": 0.65, "formation_energy_eV_per_atom": -3.057, "structure_is_from": "the Materials Project"}, {"formula": "SrWO4", "space_group": "I4_1/a", "share_of_atoms": 0.3, "formation_energy_eV_per_atom": -2.828, "structure_is_from": "the Materials Project"}, {"formula": "W", "share_of_atoms": 0.05}], "energy_above_that_mixture_meV_per_atom": -19}, "notes_on_the_results": {"notes": ["The crystal's relaxation began in space group P2_1/c with 20 atoms in the primitive cell, and ended within 0.03 Å of the higher symmetry of space group C2/m.", "Through its 12 O, Sr shares faces with 6 Sr, 4 V and 4 W, and corners with 12 Sr. Through its 6 O, V shares faces with 8 Sr, and corners with 6 W. Through its 6 O, W shares faces with 8 Sr, and corners with 6 V.", "Another structure of this formula, one from the Materials Project in space group Fm-3m, lies 1 meV per atom below the crystal, which counts as a tie, and its volume is about 2% larger.", "The lowest calculated mixture of competing phases rests on the fitted energy of W, with which that metal's compounds are usually off by 0.1 eV for each of its atoms, and seldom by over 0.3. Alloys and other metal-rich compounds of W are left out in r²SCAN+U, and one of them might lower the mixture.", "Occupations of the d shells' natural orbitals, out of 1 for each spin, with U = 1 eV on V and 3 eV on W: V, majority 0.96, 0.95, 0.28, 0.26, 0.20 and minority 0.22, 0.19, 0.15, 0.09, 0.08; W, majority 0.90, 0.38, 0.36, 0.35 × 2 and minority 0.36, 0.35, 0.31, 0.28, 0.26.", "The electrons with a U may settle in several states, and this is the lowest that a search found in this cell. The orbitals with a U have less symmetry than the starting structure, and the atoms were free to follow."]}, "run_times": {"relaxation_and_ground_state": ["The learned potential PET-OMat, first guess at the structure, which DFT may not use (20 atoms): 9 s on 4 vCPUs (AMD EPYC).", "r²SCAN+U single point, 3 runs (20 atoms): from 16 s to 21 s (both of those: 36 k-points, spin-polarised) on 4 vCPUs (AMD EPYC), summing to 57 s.", "r²SCAN+U single point, 24 runs (spin-polarised): from 10 s (20 atoms, 72 k-points, light settings) to 91 s (40 atoms, 36 k-points, light settings) on 16 vCPUs, summing to 8.5 min.", "r²SCAN+U search for the lowest filling of the orbitals, 2 runs (20 atoms, 12 k-points, spin-polarised, light settings): 4.4 to 6.6 min each on 4 vCPUs (AMD EPYC).", "r²SCAN+U search for the lowest filling of the orbitals (40 atoms, 8 k-points, spin-polarised, light settings): 15 s on 16 vCPUs (AMD EPYC).", "r²SCAN+U relaxation, 6 runs (spin-polarised): from 14 s (20 atoms, 72 k-points, 2 steps) to 3.2 min (40 atoms, 36 k-points, 14 steps) on 16 vCPUs (AMD EPYC), summing to 6.1 min.", "r²SCAN+U single point with band energies, 4 runs (20 atoms, spin-polarised): from 11 s (60 k-points, bands at 13 k-points) to 29 s (150 k-points, bands at 276 k-points) on 16 vCPUs (AMD EPYC), summing to 85 s.", "r²SCAN+U+SOC single point with band energies (20 atoms, 60 k-points, bands at 13 k-points): 2.9 min on 16 vCPUs (AMD EPYC).", "Together these used 5.9 vCPU-hours."]}}